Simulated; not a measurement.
{"what": "Decomposition of PtI2 in the gas", "formula": "PtI2", "about": "The first step by which one uncharged molecule falls into two, in the gas, which competes with atomic layer deposition. Routes of several steps, chains of radicals, reactions between molecules and those on surfaces weren't searched, and any of them can be far faster. The molecule is a precursor, a co-reactant or a possible by-product of a cycle that deposits a conductor, and may never have been made. Formulas show which atoms are joined, and no multiple bonds.", "method": {"program": "The DFT code, in Gaussian basis sets, with all electrons and scalar relativity (X2C), but for the values that are marked as in plane waves.", "search": "The learned potential OrbMol-v2 searched each species' shapes, conformers and spins. It also ranked the breaking of every bond outside a ring, and the usual eliminations, in which an atom or group moves through a ring of up to six to another that then leaves. It sought the saddles of up to six with low products. DFT followed the loss of each ligand from a metal, and what the potential found likeliest of the rest. Retro-ene steps, those that break two bonds of a ring, and most within one alkyl group weren't searched.", "structures": "The lowest few forms of each low spin, and the saddles, were relaxed in PBE0-D3(BJ), which also gave the harmonic vibrations. That used x2c-TZVPPall on C and H, and the energies' basis on other atoms.", "energies": "Single points on those structures, each with a search for lower electronic states, in x2c-TZVPPall (quadruple zeta from K on) with added diffuse functions, and with no counterpoise correction. Open shells are unrestricted, and so is a singlet where that lowers it. Each species has the spin that is lowest in ωB97M-V, which is the main method, and a saddle has the molecule's. ωB97M(2) is a double hybrid, which can fail badly for a partly filled d shell.", "CCSD(T)": "On restricted Hartree–Fock orbitals, in x2c-TZVPPall, plus MP2's change on going to x2c-QZVPPall with added diffuse functions. Hf to Hg instead have cc-pwCVTZ-PP and cc-pwCVQZ-PP, with core potentials. The valence is correlated, with any shells just under it. It isn't extrapolated to a complete basis.", "plane_waves": "Four functionals that are used on metals' surfaces are shown for comparison, and enter no rate. They are PAW single points on the same structures and spins, with 10 Å or more between periodic images, and cutoffs centred on 510 or 570 eV. RPBE has no dispersion, and optB88-vdW is close kin to rev-vdW-DF2, so their agreement shows little.", "thermal_terms": "An ideal gas of rigid rotors with unscaled harmonic vibrations, in one conformer. The entropy of modes under about 100 cm⁻¹ is damped by Grimme's formula. All the methods share these terms, and the spin–orbit shift.", "charges_and_bond_orders": "Intrinsic charges come from the DFT code's own form of intrinsic atomic orbitals, and bond orders are Wiberg–Mayer indices in similar orbitals.", "rates": "A channel with a saddle has transition-state theory's rate, with no tunnelling. One without is a rough ceiling, as no path was calculated: the equilibrium constant, times the rate at which its products would rejoin at every collision of hard spheres 5 Å across. That ceiling and kT/h cap every channel. A barrier to rejoining, a change of spin or the need to line up can make the real rate lower by powers of ten. Each is then slowed to 100 Pa of N2 by Lindemann and Hinshelwood's formula, with strong collisions and harmonic states. They're forward rates alone, and an error of 10 kJ/mol changes one 8-fold at 300 °C. The shared entropies' error can be tenfold too, and isn't in the spread."}, "check_against_measurements": "On 30 measured transition metals' bond enthalpies (nearly all to F, Cl or methyl, and none of them to Zr or Hf), ωB97M-V is off by a mean of 18 kJ/mol (4.8%), and passes the marks that were set beforehand. Those had too few cases like this molecule's fastest channel to check it. Against 5 measured rates of silanes' and aluminium alkyls' eliminations at high pressure, the rates were off by a mean factor of 18.1 in ωB97M-V, 19.8 in PBE0-D3(BJ) and 86.0 in r²SCAN-D4. As free-energy barriers, in ωB97M-V, 8 differences between them of over 0.2 eV (0.68 on average) were 29% off, and 100% had the right sign. So ωB97M-V missed our pass mark (tenfold, with differences under 50% off and 85% right in sign). No transition metal's rate was checked, nor the slowing at low pressure.", "searched": {"starts_of_the_molecule": 18, "channels_ranked_by_the_learned_potential": 2, "saddles_sought": 1, "saddles_that_it_found": 1}, "doubts": ["PtI has a degenerate ground state, whose spin–orbit lowering (about 27 kJ/mol to first order) is treated only roughly, and may be off by half or more. Every method shares that error.", "Some of these results are doubtful; see the notes after them."], "channels": [{"reaction": "PtI2 → PtI + I", "how": "a ligand leaves the metal", "products_less_the_molecule": {"enthalpy_at_298_K_kJ_per_mol": {"ωB97M-V": 206.2, "PBE0-D3(BJ)": 245.4, "r²SCAN-D4": 271.3, "ωB97M(2)": 237.0, "CCSD(T)": 230.7}, "agreement": "They agree on its sign, and span 65 kJ/mol, or 32% of ωB97M-V's.", "the_same_in_plane_waves": {"rev-vdW-DF2": 264.7, "r²SCAN+rVV10": 272.9, "optB88-vdW": 259.7, "RPBE": 235.3}, "spin–orbit_shift_within_those_kJ_per_mol (self-consistent two-component PBE0's)": -35.7, "PBE0-D3(BJ)_entropy_at_298_K_and_1_bar_J_per_mol_K": 137}, "ceiling_on_the_forward_rate_at_300_°C": {"log10_per_s_in_100_Pa_of_N2": {"ωB97M-V": -8.0, "PBE0-D3(BJ)": -11.4, "r²SCAN-D4": -13.6, "ωB97M(2)": -10.7, "CCSD(T)": -10.1}, "in_ωB97M-V": {"at_high_pressure": {"log10_per_s": -1.9, "Arrhenius_energy_kJ_per_mol": 207, "log10_of_the_prefactor_per_s": 17.1}, "log10_of_the_share_of_10_Pa_of_this_reactant_that_this_step_alone_would_split_at_equilibrium": -3.7}}}], "these_channels_together": {"conditions": "10 Pa of the vapour in 100 Pa of N2. In ωB97M-V at 300 °C the fastest is PtI2 → PtI + I, which has only a ceiling. It's for single molecules, with no oligomer counted.", "fastest_of_them_at_300_°C": "the same in every method", "log10_of_the_ceiling_on_the_forward_rate_per_s": {"100 °C": {"ωB97M-V": -17.6, "PBE0-D3(BJ)": -22.9, "r²SCAN-D4": -26.3, "ωB97M(2)": -21.7, "CCSD(T)": -20.9}, "200 °C": {"ωB97M-V": -11.8, "PBE0-D3(BJ)": -15.9, "r²SCAN-D4": -18.6, "ωB97M(2)": -15.0, "CCSD(T)": -14.3}, "300 °C": {"ωB97M-V": -8.0, "PBE0-D3(BJ)": -11.4, "r²SCAN-D4": -13.6, "ωB97M(2)": -10.7, "CCSD(T)": -10.1}, "400 °C": {"ωB97M-V": -5.5, "PBE0-D3(BJ)": -8.3, "r²SCAN-D4": -10.1, "ωB97M(2)": -7.7, "CCSD(T)": -7.2}}, "spread_across_methods_in_powers_of_ten": {"100 °C": 8.7, "200 °C": 6.8, "300 °C": 5.6, "400 °C": 4.7}, "°C_at_which_the_ceiling_on_the_forward_rate_reaches_0.01_per_s": {"ωB97M-V": 610, "PBE0-D3(BJ)": 780, "r²SCAN-D4": "over 800", "ωB97M(2)": 745, "CCSD(T)": 715}, "°C_at_which_PtI2 → PtI + I_alone_would_split_1%_of_10_Pa_of_its_reactant_at_equilibrium": {"ωB97M-V": 425, "PBE0-D3(BJ)": 555, "r²SCAN-D4": 640, "ωB97M(2)": 525, "CCSD(T)": 505}}, "species": [{"species": "PtI2", "spin_in_ωB97M-V": "triplet", "spins_relaxed_in_DFT": ["singlet", "triplet"], "other_low_spins'_electronic_energies_over_it_kJ_per_mol": {"broken-symmetry singlet": {"ωB97M-V": 21.5, "PBE0-D3(BJ)": 19.5, "r²SCAN-D4": 18.3, "ωB97M(2)": 19.3}}, "in_PBE0-D3(BJ)": {"ligands": [{"ligand": "I", "count": 2, "distances_Å": {"Pt–I": [2.443]}, "summed_bond_order": 1.0, "intrinsic_charge_e": -0.13}], "centre's_charge_e": {"intrinsic": 0.26, "Bader": 0.11}, "dipole_moment_D": 0.0, "highest_filled_level_eV": -7.64, "orbital_gap_eV": 2.73, "zero_point_energy_kJ_per_mol": 3.0, "entropy_at_298_K_J_per_mol_K": 319, "atoms_Å": "Pt 0.000 0.000 0.000; I 0.659 2.072 1.114; I -0.659 -2.072 -1.114"}}, {"species": "PtI", "spin_in_ωB97M-V": "doublet", "spins_relaxed_in_DFT": ["doublet", "quartet"], "in_PBE0-D3(BJ)": {"ligands": [{"ligand": "I", "count": 1, "distances_Å": {"Pt–I": [2.414]}, "summed_bond_order": 1.28, "intrinsic_charge_e": -0.1}], "centre's_charge_e": {"intrinsic": 0.1, "Bader": 0.01}, "atoms_Å": "Pt 0.000 0.000 0.000; I -0.731 1.892 1.309"}}, {"species": "I", "spin_in_ωB97M-V": "doublet"}], "relaxed_again_in_plane_waves": {"method": "From the same search, relaxed in rev-vdW-DF2 with the spin held, and with vibrations by finite differences. Its entropy is harmonic, at 1 bar, with softer modes raised to 50 cm⁻¹.", "species": [{"species": "PtI2", "in_rev-vdW-DF2": {"spin": "triplet", "entropy_at_298_K_J_per_mol_K": 336, "wavenumbers_cm⁻¹_(imaginary_as_negative)": "38 38 179 242"}, "other_low_spins'_electronic_energies_over_it_kJ_per_mol": {"singlet": {"rev-vdW-DF2": 14.3, "r²SCAN+rVV10": 17.9, "optB88-vdW": 14.0, "RPBE": 15.1}}, "the_singlet_was_relaxed_as_a_closed_shell_and_its_energy_has_opposed_spins_in": ["rev-vdW-DF2", "r²SCAN+rVV10", "optB88-vdW", "RPBE"]}]}, "notes_on_the_results": {"doubts": ["CCSD(T) is unsure for PtI2, whose T1 diagnostic is 0.041.", "The DFT code warned of PtI2 in CCSD(T) (reference not lowest), so that method's value is less sure.", "PtI2 has a degenerate ground state, whose spin–orbit lowering (about 18 kJ/mol to first order) is treated only roughly, and may be off by half or more. Every method shares that error.", "The DFT code warned of PtI in ωB97M-V (unstable start), so that method's value is less sure.", "The DFT code warned of PtI in ωB97M(2) (unstable start), so that method's value is less sure.", "The DFT code warned of PtI in r²SCAN-D4 (unstable start), so that method's value is less sure.", "The DFT code warned of PtI in CCSD(T) (reference not lowest), so that method's value is less sure."]}, "run_times": ["search over shapes, conformers and spins, with the learned potential OrbMol-v2, 2 runs (2 to 3 atoms): 15 to 17 s each on 4 vCPUs (AMD EPYC).", "rev-vdW-DF2 relaxations and vibrations in plane waves, in the DFT code (3 atoms): 835 s on 8 vCPUs (AMD EPYC).", "single points in four functionals in plane waves, in the DFT code, 6 runs (1 to 3 atoms): 105 to 660 s each on 8 vCPUs (AMD EPYC, Intel Xeon).", "PBE0-D3(BJ) relaxations and vibrations, in the DFT code, 3 runs (1 to 3 atoms): 8 to 2,792 s each on 4 vCPUs (AMD EPYC).", "single points in four functionals, with PBE0's charges and bond orders, in the DFT code, 4 runs (1 to 3 atoms): 8 to 638 s each on 4 vCPUs (AMD EPYC).", "survey of the ways to fall apart, with the learned potential OrbMol-v2 (3 atoms): 27 s on 4 vCPUs (AMD EPYC).", "PBE0 single points without and with spin–orbit coupling, in the DFT code, 3 runs (1 to 3 atoms): 5 to 41 s each on 4 vCPUs (AMD EPYC).", "CCSD(T) in a triple-zeta basis, and MP2 in a quadruple-zeta one, in the DFT code, 2 runs (3 atoms): 169 to 284 s each on 16 vCPUs (AMD EPYC, Intel Xeon).", "CCSD(T) in a triple-zeta basis, and MP2 in a quadruple-zeta one, in the DFT code, 2 runs (2 atoms): 116 to 133 s each on 8 vCPUs (AMD EPYC, Intel Xeon).", "CCSD(T) in a triple-zeta basis, and MP2 in a quadruple-zeta one, in the DFT code (1 atoms): 5 s on 4 vCPUs (AMD EPYC).", "search for a saddle point, with the learned potential OrbMol-v2 (3 atoms): 89 s on 4 vCPUs (AMD EPYC)."]}